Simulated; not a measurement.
{"formula": "InVO4", "space_group": "I4_1/amd", "property": "elastic stiffness", "method": {"name": "r²SCAN, from the stresses under small strains with the atoms relaxed, at 0 K", "program": "dft", "known_error": "In our tests of r²SCAN on semiconductors and insulators without moments, the bulk modulus was typically 6% from the measured one (167 crystals), and the shear modulus 4%, mostly too high (57)."}, "notes": ["The remaining notes are on the crystal's structure and ground state.", "In our tests on thirteen oxides of pentavalent V, the gap in r²SCAN was from 13% narrower than the measured one to 30% wider, and more often wider."], "caution": "Some of these results are doubtful; see the notes after them.", "structure": {"origin_choice": 2, "cell": {"a": 6.807, "c": 6.33}, "sites": [["In", "4a", 0, 0.75, 0.125], ["V", "4b", 0, 0.25, 0.375], ["O", "16h", 0, 0.0551, 0.2051]], "relaxed_in": "r²SCAN", "starting_structure": "a calculated one from the Open Quantum Materials Database"}, "values": {"bulk_modulus_GPa": null, "shear_modulus_GPa": null, "young_modulus_GPa": null, "poisson_ratio": null, "elastically_stable": null, "elastic_constants_GPa": null, "density_g_per_cm3": 5.2}, "measured": ["Measured on InVO4 (phase not stated): density 4.61 g/cm³ (crystalline phase)."], "ground_state": {"method": "r²SCAN", "program": "dft", "energy_above_hull_meV_per_atom": 61, "magnetic_order": "none"}, "notes_on_the_results": {"notes": ["Two cells with opposite strains lie on average 0.19 meV per atom lower than they would if their stress were linear in the strain, so the stresses give no reliable elastic constants. That happens where the structure is a shallow saddle at 0 K, so that a small strain of either sign tips its atoms off their places.", "A linear fit to the stresses all the same gives, in GPa, C₁₁ = 267, C₁₂ = 110, C₁₃ = 122, C₃₃ = 260, C₄₄ = −81.6, C₆₆ = 30.0 (atoms relaxed under strains of about 1%, x along a and y in the plane of a and b). By those the crystal would be mechanically unstable, but such a fit can't show that it is. These numbers may be far off, and don't count as results.", "The remaining notes are on the crystal's structure and ground state.", "The crystal lies 61 meV per atom above another structure of this formula, a measured one (COD 2106117) in space group Cmcm."]}, "run_times": {"this_property": ["r²SCAN relaxation in a fixed cell for the elastic constants, 2 runs (12 atoms, 5×5×5 k-mesh): 11 s (6 steps) and 12 s (7 steps) on 16 vCPUs (AMD EPYC).", "r²SCAN relaxation in a fixed cell for the elastic constants, 3 runs (12 atoms, 5×5×5 k-mesh): from 9 s (1 step) to 17 s (4 steps) on 4 vCPUs (AMD EPYC), summing to 43 s.", "Together these used 9.0 vCPU-minutes."]}}